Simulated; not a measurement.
{"formula": "La6RuGe2", "space_group": "P-62m", "property": "electric field gradients and quadrupole couplings", "method": {"name": "r²SCAN", "program": "dft", "known_error": "In our tests on 74 crystals, 83 quadrupole couplings of various elements lay typically 10% from the measured ones, and within 25% four times in five, though small ones can be far off."}, "notes": ["The gradients are for atoms at rest. Vzz is the tensor's principal value of largest size. A coupling is the size of eQVzz/h, for the isotope's tabulated quadrupole moment Q (Stone, IAEA, INDC(NDS)-0833, 2021). A site's number counts its element's sites in the structure's order."], "caution": "Some of these results are doubtful; see the notes after them.", "values": {"sites": {"La1": {"Vzz_1e21_V_per_m2": 14.1, "asymmetry": 0.53, "Vzz_axis": "at right angles to c (towards a neighbouring Ru)", "isotope": "139La", "quadrupole_coupling_size_MHz": 70.1, "highest_NQR_line_MHz": 14.6}, "La2": {"Vzz_1e21_V_per_m2": 4.81, "asymmetry": 0.63, "Vzz_axis": "at right angles to c", "isotope": "139La", "quadrupole_coupling_size_MHz": 24.0, "highest_NQR_line_MHz": 4.92}, "Ru": {"Vzz_1e21_V_per_m2": 1.79, "asymmetry": 0.0, "isotope": "101Ru", "quadrupole_coupling_size_MHz": 19.9, "highest_NQR_line_MHz": 5.97}, "Ge": {"Vzz_1e21_V_per_m2": -0.65, "asymmetry": 0.0, "isotope": "73Ge", "quadrupole_coupling_size_MHz": 3.07, "highest_NQR_line_MHz": 0.511}}}, "structure": {"cell": {"a": 8.101, "c": 4.518}, "sites": [["La", "3f", 0.4325, 0, 0], ["La", "3g", 0.765, 0, 0.5], ["Ru", "1a", 0, 0, 0], ["Ge", "2d", "1/3", "2/3", 0.5]], "relaxed_in": "r²SCAN", "starting_structure": "a calculated one from the Alexandria database"}, "ground_state": {"method": "r²SCAN", "program": "dft", "energy_above_hull_meV_per_atom": 57, "magnetic_order": "none"}, "notes_on_the_results": {"notes": ["At Ru and Ge, a coarser mesh of k-points may change the gradient by up to a quarter, or by 0.04 × 10²¹ V/m² where it is small."]}, "run_times": {"this_property": ["r²SCAN single point with electric field gradients (9 atoms, 1,800 k-points): 24 s on 16 vCPUs (AMD EPYC).", "r²SCAN single point with electric field gradients (9 atoms, 896 k-points): 57 s on 4 vCPUs (AMD EPYC).", "Together these used 10 vCPU-minutes."]}}